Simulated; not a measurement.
{"material": "amorphous SiO₂/largely crystalline HfO₂ with an oxide layer of 50% Ce and 50% Gd", "family": "dipole layers between amorphous silica and largely crystalline hafnia", "design": {"dopant": "Ce", "codopant": "Gd", "share": 50}, "added_cations_1e14_per_cm2": {"Ce": 3.63, "Gd": 3.63}, "method": "Learned potentials made this structure. NEP89 quenched the two films, and PET-MAD relaxed them, and then, with every mass set to 25 u, melted the middle of the stack at 5000 K, held it at 3200 K for 4.5 ps, cooled it to 1400 K in 9 ps and then to 100 K, and relaxed it. r²SCAN in VASP at 420 eV (PAW, Γ point, dipole correction) then relaxed it for up to 12 steps, towards 0.12 eV/Å. Atoms tagged 0 stayed where the potentials put them, and those tagged 2 moved as one body. A threshold shift is the vacuum step of a blank, which is the same stack with a layer of HfO₂, less this stack's. The learned potential is poor for open 4f shells, so it melted Y in place of Gd, and only the DFT relaxation tells the two apart. There Gd is trivalent, with its 4f electrons held in the core, so their levels are left out of the gap. Our DFT code has no PAW file of Eu, Gd or Yb with 4f in the core, so VASP calculated these cells. The undoped ones are our DFT code's.", "check_against_measurements": "This method missed its check: for six elements, differences between mean shifts were 0.32 V off, where 0.25 was allowed and predicting no change gives 0.44. That supports a large change's direction, and not its size. The other quantities are unchecked. No measured shift was compared for Ce. Measured with Gd alone, in other stacks: about −0.35 V from a cap of unknown dose, though +0.11 V without the gate's silicon overlayer (Caraveo-Frescas et al., Applied Physics Letters, 2012).", "limits": "There is no silicon channel, gate metal or fixed charge, and the layer was put at the interface by hand. The potentials have no explicit long-range electrostatics. PET-MAD's energies favour large dipoles more than r²SCAN's do, so it probably exaggerates differences between layers. The slab's free faces can set its gap. The melt's height is fixed by an assumed volume for each oxide, which the added thickness mostly repeats.", "note": "This is one small glass. Its step scatters from glass to glass by 0.6 to 1.2 V, depending on the layer, so only the mean of many is a prediction. A state's shares are of its weight inside VASP's PAW spheres, and another division would give other shares.", "zero_of_the_shifts": "The blank only adds HfO₂ to HfO₂, which should shift nothing, yet its vacuum step lies 0.26 ± 0.05 V from that of the stack with no layer, for an unknown cause. So the zero of these shifts is unsure by about that much, and those from the blank were mostly more negative than the measured ones.", "threshold_shift_of_all_cells_V": {"mean": -0.372, "standard_error": 0.061, "cells": 125, "mean_from_the_stack_with_no_layer": -0.116}, "r2SCAN": {"vacuum_step_hafnia_less_silica_eV": -1.528, "slab_gap_eV": 1.451, "highest_filled_state_shares": {"Si": 0.0, "O": 0.92, "Hf": 0.06, "Ce": 0.01, "Gd": 0.01}, "lowest_empty_state_shares": {"Si": 0.0, "O": 0.01, "Hf": 0.0, "Ce": 0.99, "Gd": 0.0}, "threshold_shift_V": 0.155, "largest_force_left_eV_per_angstrom": 0.178, "dopants": {"Ce": {"effective_coordination_number": 4.9, "oxygen_bond_angstrom": 2.22, "share_of_its_oxygens_on_Si": 0.33, "share_of_its_oxygens_on_Hf": 0.52}, "Gd": {"effective_coordination_number": 5.75, "oxygen_bond_angstrom": 2.326, "share_of_its_oxygens_on_Si": 0.57, "share_of_its_oxygens_on_Hf": 0.38}}, "Si_O_Si_bridges": 42, "oxygens_on_one_Si": 12, "O_O_bonds": 0}, "structure_from_the_learned_potentials": {"cell_angstrom": [10.5, 10.5, 29.0], "elements": "Si Si Si O Si O Si O O O O Si Si Si Si O O Si O Si Si O O Si O Si O O Si O O Si O Si O Si Si O Si Si Si O O O O O O O O Si O O O O Si O O O O O O O O O O O O O O O O O O Hf Hf O O O O O O O O O Hf O O O O O O O O Hf O O O Hf O Hf O O Hf O Hf Hf Hf O O O Hf O O Hf Hf O O Hf O O Hf Hf O O O Hf Hf O O Hf Hf O Hf O O O O Hf Hf O O Hf O O O Ce O O Gd O O O Gd O O O Ce O O Ce Gd Ce O O O Gd", "tags": "1011110001110111010111011010011010000100011100000101010010010000010101112111121121112221222121112212112211222222221122221121211112112121121212211111111111111111111111", "positions_angstrom": [[4.773, 8.475, 12.781], [4.583, 10.281, 6.065], [4.47, 6.4, 10.375], [0.516, 2.036, 10.744], [1.296, 9.179, 14.705], [8.135, 3.965, 10.056], [7.96, 3.932, 8.451], [3.571, 0.845, 5.307], [2.392, 4.998, 7.569], [2.421, 1.361, 12.412], [5.7, 6.985, 9.534], [10.375, 8.797, 11.991], [2.43, 1.911, 5.824], [2.106, 1.808, 10.886], [4.507, 3.199, 10.359], [2.848, 0.807, 9.798], [4.439, 0.126, 7.668], [8.151, 4.368, 13.888], [9.932, 1.533, 7.323], [8.221, 5.213, 11.115], [9.649, 1.195, 11.117], [4.371, 7.182, 11.8], [4.771, 2.489, 8.846], [3.252, 0.52, 13.524], [4.74, 4.818, 10.643], [3.667, 1.329, 8.47], [3.059, 6.581, 9.677], [2.744, 3.464, 5.396], [8.448, 7.494, 6.622], [8.529, 1.801, 12.056], [6.094, 9.321, 12.407], [3.612, 7.319, 6.352], [5.116, 7.555, 14.111], [7.721, 10.218, 5.883], [0.664, 5.128, 5.703], [2.115, 6.365, 8.4], [6.062, 6.389, 8.091], [10.242, 10.385, 11.862], [2.249, 4.91, 5.944], [8.604, 1.15, 8.177], [9.87, 1.815, 5.72], [2.879, 3.201, 10.604], [0.985, 8.601, 13.196], [8.893, 6.376, 10.198], [9.361, 3.34, 5.382], [0.924, 1.578, 5.255], [7.606, 2.42, 7.992], [9.434, 7.773, 7.9], [8.337, 8.736, 5.581], [9.966, 7.232, 9.37], [4.711, 6.505, 7.23], [5.37, 2.416, 11.425], [7.852, 10.403, 7.496], [0.117, 8.288, 10.443], [9.651, 4.77, 6.126], [9.295, 4.494, 7.698], [0.645, 6.23, 8.962], [6.132, 10.405, 5.538], [3.072, 6.178, 5.296], [6.876, 5.831, 11.69], [4.128, 8.732, 5.766], [7.008, 7.414, 7.316], [8.808, 6.131, 5.791], [6.715, 4.896, 8.08], [2.352, 7.602, 7.362], [3.148, 2.594, 15.911], [8.712, 0.802, 5.14], [3.598, 9.55, 12.894], [2.51, 1.845, 7.451], [8.976, 0.784, 9.683], [9.06, 8.061, 12.546], [8.934, 4.58, 12.466], [8.693, 1.599, 23.787], [3.174, 6.836, 19.723], [8.44, 10.322, 19.735], [2.069, 5.049, 19.93], [0.043, 1.664, 16.426], [8.663, 3.35, 21.832], [9.914, 3.398, 18.323], [9.84, 5.168, 20.167], [1.009, 8.585, 23.86], [5.333, 4.942, 16.387], [1.279, 5.032, 16.3], [4.758, 3.247, 18.338], [4.818, 5.087, 22.316], [8.697, 8.592, 23.796], [8.66, 10.338, 21.84], [2.066, 8.565, 19.818], [5.938, 3.341, 22.02], [3.448, 1.592, 23.798], [8.666, 6.849, 21.831], [6.195, 1.853, 16.451], [0.693, 6.844, 22.031], [3.231, 3.261, 19.718], [7.123, 10.167, 18.012], [7.241, 5.157, 20.103], [3.449, 8.582, 23.787], [7.407, 6.84, 23.413], [4.556, 1.504, 20.16], [10.073, 5.096, 22.318], [7.685, 10.456, 14.351], [1.805, 10.444, 18.096], [7.402, 3.345, 23.413], [3.414, 6.821, 21.838], [8.48, 6.824, 19.736], [3.136, 10.329, 19.715], [10.073, 8.59, 22.329], [3.408, 10.344, 21.842], [3.409, 3.332, 21.833], [3.447, 5.078, 23.793], [10.074, 1.593, 22.325], [1.006, 1.593, 23.855], [1.004, 5.093, 23.85], [7.405, 10.342, 23.421], [5.869, 8.556, 18.597], [9.736, 6.547, 18.005], [0.686, 3.343, 22.034], [2.158, 10.339, 23.43], [6.258, 8.588, 23.844], [0.687, 10.34, 22.047], [8.417, 3.504, 19.661], [5.805, 5.102, 18.476], [6.252, 5.092, 23.842], [1.865, 3.23, 18.135], [8.694, 5.1, 23.783], [0.716, 5.015, 18.435], [5.765, 1.394, 18.343], [1.942, 6.735, 18.035], [9.793, 1.541, 20.192], [2.157, 6.835, 23.423], [4.987, 3.056, 15.459], [4.58, 8.53, 20.188], [4.817, 1.592, 22.322], [9.769, 8.561, 20.055], [6.255, 1.598, 23.846], [9.717, 10.428, 18.193], [8.071, 8.076, 15.924], [4.825, 8.586, 22.32], [0.558, 1.61, 18.541], [5.932, 10.342, 22.036], [7.04, 6.846, 18.148], [2.157, 3.339, 23.421], [5.939, 6.837, 22.022], [4.543, 5.119, 20.139], [4.569, 1.346, 14.016], [7.555, 8.303, 13.977], [9.172, 4.066, 15.092], [0.001, 9.394, 15.67], [8.702, 0.184, 16.189], [4.519, 6.916, 18.114], [7.256, 8.588, 20.029], [2.106, 0.128, 14.634], [5.446, 5.447, 13.158], [3.708, 4.784, 14.397], [2.192, 8.068, 15.533], [4.58, 10.211, 18.234], [0.678, 8.611, 17.972], [7.449, 5.821, 14.347], [2.037, 1.569, 20.014], [1.185, 3.087, 15.502], [8.242, 5.792, 16.461], [3.306, 6.233, 15.946], [6.699, 3.464, 13.882], [7.332, 1.707, 19.576], [7.483, 4.127, 17.877], [6.601, 1.214, 12.756]]}, "structure_after_r2SCAN": {"cell_angstrom": [10.5, 10.5, 29.0], "elements": "Si Si Si O Si O Si O O O O Si Si Si Si O O Si O Si Si O O Si O Si O O Si O O Si O Si O Si Si O Si Si Si O O O O O O O O Si O O O O Si O O O O O O O O O O O O O O O O O O Hf Hf O O O O O O O O O Hf O O O O O O O O Hf O O O Hf O Hf O O Hf O Hf Hf Hf O O O Hf O O Hf Hf O O Hf O O Hf Hf O O O Hf Hf O O Hf Hf O Hf O O O O Hf Hf O O Hf O O O Ce O O Gd O O O Gd O O O Ce O O Ce Gd Ce O O O Gd", "tags": "1011110001110111010111011010011010000100011100000101010010010000010101112111121121112221222121112212112211222222221122221121211112112121121212211111111111111111111111", "positions_angstrom": [[4.904, 8.252, 12.72], [4.583, 10.281, 6.065], [4.485, 6.294, 10.366], [0.604, 1.934, 10.828], [1.571, 8.84, 14.665], [8.085, 3.989, 10.061], [7.96, 3.932, 8.451], [3.571, 0.845, 5.307], [2.392, 4.998, 7.569], [2.488, 1.158, 12.464], [5.698, 6.946, 9.549], [10.527, 8.679, 11.949], [2.43, 1.911, 5.824], [2.194, 1.71, 10.96], [4.595, 3.109, 10.393], [2.898, 0.769, 9.809], [4.439, 0.126, 7.668], [8.248, 4.042, 13.802], [9.932, 1.533, 7.323], [8.265, 5.236, 11.11], [9.715, 1.118, 11.139], [4.357, 6.993, 11.81], [4.771, 2.489, 8.846], [3.376, 0.289, 13.51], [4.861, 4.728, 10.648], [3.667, 1.329, 8.47], [3.074, 6.462, 9.677], [2.744, 3.464, 5.396], [8.448, 7.494, 6.622], [8.662, 1.748, 12.149], [6.224, 9.058, 12.26], [3.612, 7.319, 6.352], [5.323, 7.321, 14.021], [7.721, 10.218, 5.883], [0.664, 5.128, 5.703], [2.115, 6.365, 8.4], [6.062, 6.389, 8.091], [10.215, 10.249, 11.855], [2.249, 4.91, 5.944], [8.604, 1.15, 8.177], [9.87, 1.815, 5.72], [2.987, 3.109, 10.77], [1.192, 8.52, 13.097], [8.927, 6.372, 10.166], [9.361, 3.34, 5.382], [0.924, 1.578, 5.255], [7.606, 2.42, 7.992], [9.434, 7.773, 7.9], [8.337, 8.736, 5.581], [9.996, 7.225, 9.339], [4.711, 6.505, 7.23], [5.498, 2.326, 11.427], [7.852, 10.403, 7.496], [0.224, 8.268, 10.369], [9.651, 4.77, 6.126], [9.295, 4.494, 7.698], [0.644, 6.196, 8.933], [6.132, 10.405, 5.538], [3.072, 6.178, 5.296], [6.998, 5.964, 11.771], [4.128, 8.732, 5.766], [7.008, 7.414, 7.316], [8.808, 6.131, 5.791], [6.715, 4.896, 8.08], [2.352, 7.602, 7.362], [3.202, 2.434, 15.75], [8.712, 0.802, 5.14], [3.767, 9.37, 12.825], [2.51, 1.845, 7.451], [8.987, 0.815, 9.702], [9.345, 7.761, 12.528], [8.969, 4.476, 12.394], [8.936, 1.17, 23.702], [3.442, 6.399, 19.664], [8.674, 9.931, 19.67], [2.319, 4.64, 19.904], [0.232, 1.218, 16.374], [8.906, 2.921, 21.747], [10.142, 2.977, 18.252], [10.06, 4.735, 20.099], [1.252, 8.156, 23.775], [5.38, 4.533, 16.31], [1.23, 4.672, 16.279], [5.003, 2.836, 18.297], [5.061, 4.658, 22.231], [8.94, 8.162, 23.711], [8.903, 9.909, 21.755], [2.33, 8.136, 19.76], [6.18, 2.911, 21.935], [3.69, 1.162, 23.714], [8.909, 6.42, 21.746], [6.228, 1.411, 16.375], [0.936, 6.414, 21.946], [3.465, 2.856, 19.654], [7.341, 9.755, 17.964], [7.467, 4.745, 19.996], [3.692, 8.153, 23.702], [7.65, 6.411, 23.328], [4.803, 1.068, 20.082], [10.316, 4.666, 22.233], [7.855, 10.04, 14.195], [2.045, 10.036, 18.066], [7.645, 2.916, 23.328], [3.657, 6.392, 21.754], [8.682, 6.423, 19.687], [3.382, 9.921, 19.656], [10.316, 8.161, 22.244], [3.651, 9.915, 21.757], [3.652, 2.902, 21.748], [3.69, 4.649, 23.708], [10.317, 1.164, 22.24], [1.25, 1.164, 23.77], [1.247, 4.664, 23.766], [7.648, 9.913, 23.336], [6.099, 8.135, 18.536], [10.0, 6.219, 18.045], [0.928, 2.914, 21.949], [2.401, 9.909, 23.345], [6.501, 8.159, 23.759], [0.93, 9.911, 21.962], [8.638, 3.109, 19.563], [6.035, 4.701, 18.356], [6.495, 4.662, 23.757], [2.087, 2.856, 18.116], [8.937, 4.67, 23.698], [0.93, 4.593, 18.442], [5.982, 0.964, 18.285], [2.19, 6.281, 17.99], [10.043, 1.109, 20.117], [2.4, 6.406, 23.338], [5.106, 2.67, 15.421], [4.831, 8.101, 20.126], [5.06, 1.163, 22.237], [10.014, 8.15, 20.015], [6.498, 1.169, 23.76], [9.959, 9.994, 18.159], [8.341, 7.784, 15.789], [5.068, 8.157, 22.235], [0.802, 1.192, 18.475], [6.176, 9.912, 21.951], [7.289, 6.458, 18.051], [2.4, 2.91, 23.336], [6.182, 6.408, 21.937], [4.8, 4.715, 20.05], [4.705, 1.109, 13.963], [7.664, 7.894, 13.758], [9.355, 3.664, 14.912], [0.333, 8.912, 15.716], [8.87, -0.468, 16.099], [4.767, 6.506, 18.06], [7.502, 8.175, 19.95], [2.329, -0.179, 14.675], [5.52, 5.132, 13.092], [3.71, 4.599, 14.284], [2.529, 7.667, 15.295], [4.811, 9.78, 18.182], [0.894, 8.196, 18.032], [7.564, 5.469, 14.367], [2.291, 1.158, 19.94], [1.14, 2.731, 15.386], [8.615, 5.495, 16.378], [3.37, 5.781, 15.935], [6.79, 3.163, 13.838], [7.588, 1.318, 19.456], [7.729, 3.787, 17.744], [6.734, 0.925, 12.693]]}, "run_times": ["melt and quench of 2 cells with the learned potential PET-MAD, 64 runs (166 atoms): 2,301 to 6,951 s each on 4 vCPUs (AMD EPYC, Intel Xeon).", "r²SCAN relaxation in VASP, 128 runs (166 atoms): 1,410 to 22,341 s each on 16 vCPUs (AMD EPYC, Intel Xeon).", "HSE06 single point in VASP, 4 runs (166 atoms): 1,555 to 2,785 s each on 16 vCPUs (AMD EPYC, Intel Xeon)."]}